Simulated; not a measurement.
{"series": "Core levels after adsorption of ZrCl4 on hydroxylated crystalline oxides", "what_changes": "the oxide", "about": "These values are gathered from the members' own records, and the series may have further members that aren't given here. A pair of members is compared in the methods that have both. The methods disagree on it if two put it in opposite orders, each by more than any stated margin, and it's otherwise too close to tell if one is within that margin. Signs are counted likewise. A percentage is null where the mean size is within the margin. Agreement between methods doesn't show that they're right.", "quantities": [{"quantity": "Zr 3d5/2 binding energy from the clean face's vacuum level, in eV", "methods_and_checks": ["Plane-wave PAW DFT in VASP 6.6.1, as the difference of total energies with and without a core hole, corrected on a surface for the hole's periodic images. Each functional takes the same structure, which r²SCAN+rVV10 in our DFT code relaxed, mostly from a learned potential's proposal. Each element's binding energies are tied to one measured line, so the functionals' agreement on their size shows little, and it's their changes between members that test them. The runs have a frozen core, and on our test molecules r²SCAN's 2p shifts of Al, Si, P and S were on average 6 to 7% larger than all-electron PySCF's, by up to 0.6 eV, and some metals' were off by as large a share or more. A small shift whose initial- and final-state parts nearly cancel can be off by a larger one. A member with unlike atoms of an element gives the sort that its note names. Unless the quantity names an element, that atom can be of another element from one member to the next, as the one that binds comes first. Outside metals each face has its own zero, its vacuum level, so a change of binding energy between faces includes that of their potentials, and spectra wouldn't show it as it stands. Members can differ in their site and coverage, and their own records have the known errors."], "members": [{"member": "hydroxylated MgO(111), with 13.1 bridging OH per nm²", "note": "3d5/2 of Zr in ZrCl4, bonded to 4 Cl, and to 3 O of the surface; its sort is unchecked against measurements", "r²SCAN": 185.01, "HSE06": 184.98, "PBEsol": 184.61}, {"member": "hydroxylated α-Al₂O₃(0001), with 15.3 bridging OH per nm²", "note": "3d5/2 of Zr in ZrCl4, bonded to 4 Cl, and to 3 O of the surface; its sort is unchecked against measurements", "r²SCAN": 186.49, "HSE06": 186.49, "PBEsol": 186.06}, {"member": "α-cristobalite SiO₂(101) with 4.9 single silanols per nm²", "note": "3d5/2 of Zr in ZrCl4, bonded to 4 Cl, and to 2 O of the surface; its own record has a doubt; its sort is unchecked against measurements", "r²SCAN": 188.15, "HSE06": 188.18, "PBEsol": 187.7}, {"member": "hydroxylated anatase TiO₂(001), with 4.7 terminal OH per nm²", "note": "3d5/2 of Zr in ZrCl4, bonded to 4 Cl, and to 3 O of the surface; its sort is unchecked against measurements", "r²SCAN": 187.86, "HSE06": 187.94, "PBEsol": 187.38}, {"member": "hydroxylated monoclinic HfO₂(-111), with 2.3 terminal OH and 2.3 bridging OH per nm²", "note": "3d5/2 of Zr in ZrCl4, bonded to 4 Cl, and to 2 O of the surface; its sort is unchecked against measurements", "r²SCAN": 187.38, "HSE06": 187.43, "PBEsol": 186.96}], "agreement": {"margin": 0.1, "all methods": {"on_each_member's_sign": {"agree": 5, "disagree": 0}, "on_each_pair's_order": {"agree": 10, "disagree": 0}}, "HSE06 against r²SCAN": {"on_each_member's_sign": {"agree": 5, "disagree": 0}, "on_each_pair's_order": {"agree": 10, "disagree": 0}, "mean_difference": 0.026, "mean_absolute_difference_as_percent_of_the_mean_size": 0.0, "mean_absolute_difference_in_changes_between_members_as_percent_of_their_mean_size": 3.5}, "PBEsol against r²SCAN": {"on_each_member's_sign": {"agree": 5, "disagree": 0}, "on_each_pair's_order": {"agree": 10, "disagree": 0}, "mean_difference": -0.436, "mean_absolute_difference_as_percent_of_the_mean_size": 0.2, "mean_absolute_difference_in_changes_between_members_as_percent_of_their_mean_size": 2.5}}}, {"quantity": "shift from free ZrCl4's Zr bonded to 4 Cl, in eV", "methods_and_checks": ["Plane-wave PAW DFT in VASP 6.6.1, as the difference of total energies with and without a core hole, corrected on a surface for the hole's periodic images. Each functional takes the same structure, which r²SCAN+rVV10 in our DFT code relaxed, mostly from a learned potential's proposal. Each element's binding energies are tied to one measured line, so the functionals' agreement on their size shows little, and it's their changes between members that test them. The runs have a frozen core, and on our test molecules r²SCAN's 2p shifts of Al, Si, P and S were on average 6 to 7% larger than all-electron PySCF's, by up to 0.6 eV, and some metals' were off by as large a share or more. A small shift whose initial- and final-state parts nearly cancel can be off by a larger one. A member with unlike atoms of an element gives the sort that its note names. Unless the quantity names an element, that atom can be of another element from one member to the next, as the one that binds comes first. Outside metals each face has its own zero, its vacuum level, so a change of binding energy between faces includes that of their potentials, and spectra wouldn't show it as it stands. Members can differ in their site and coverage, and their own records have the known errors."], "members": [{"member": "hydroxylated MgO(111), with 13.1 bridging OH per nm²", "note": "3d5/2 of Zr in ZrCl4, bonded to 4 Cl, and to 3 O of the surface; counted from free ZrCl4's Zr bonded to 4 Cl; its sort is unchecked against measurements", "r²SCAN": -4.34, "HSE06": -4.37, "PBEsol": -4.35}, {"member": "hydroxylated α-Al₂O₃(0001), with 15.3 bridging OH per nm²", "note": "3d5/2 of Zr in ZrCl4, bonded to 4 Cl, and to 3 O of the surface; counted from free ZrCl4's Zr bonded to 4 Cl; its sort is unchecked against measurements", "r²SCAN": -2.86, "HSE06": -2.86, "PBEsol": -2.9}, {"member": "α-cristobalite SiO₂(101) with 4.9 single silanols per nm²", "note": "3d5/2 of Zr in ZrCl4, bonded to 4 Cl, and to 2 O of the surface; counted from free ZrCl4's Zr bonded to 4 Cl; its own record has a doubt; its sort is unchecked against measurements", "r²SCAN": -1.2, "HSE06": -1.17, "PBEsol": -1.26}, {"member": "hydroxylated anatase TiO₂(001), with 4.7 terminal OH per nm²", "note": "3d5/2 of Zr in ZrCl4, bonded to 4 Cl, and to 3 O of the surface; counted from free ZrCl4's Zr bonded to 4 Cl; its sort is unchecked against measurements", "r²SCAN": -1.49, "HSE06": -1.41, "PBEsol": -1.57}, {"member": "hydroxylated monoclinic HfO₂(-111), with 2.3 terminal OH and 2.3 bridging OH per nm²", "note": "3d5/2 of Zr in ZrCl4, bonded to 4 Cl, and to 2 O of the surface; counted from free ZrCl4's Zr bonded to 4 Cl; its sort is unchecked against measurements", "r²SCAN": -1.97, "HSE06": -1.92, "PBEsol": -2.0}], "agreement": {"margin": 0.1, "all methods": {"on_each_member's_sign": {"agree": 5, "disagree": 0}, "on_each_pair's_order": {"agree": 10, "disagree": 0}}, "HSE06 against r²SCAN": {"on_each_member's_sign": {"agree": 5, "disagree": 0}, "on_each_pair's_order": {"agree": 10, "disagree": 0}, "mean_difference": 0.026, "mean_absolute_difference_as_percent_of_the_mean_size": 1.6, "mean_absolute_difference_in_changes_between_members_as_percent_of_their_mean_size": 3.5}, "PBEsol against r²SCAN": {"on_each_member's_sign": {"agree": 5, "disagree": 0}, "on_each_pair's_order": {"agree": 10, "disagree": 0}, "mean_difference": -0.044, "mean_absolute_difference_as_percent_of_the_mean_size": 1.9, "mean_absolute_difference_in_changes_between_members_as_percent_of_their_mean_size": 2.2}}}, {"quantity": "Cl 2p3/2 binding energy from the clean face's vacuum level, in eV", "methods_and_checks": ["Plane-wave PAW DFT in VASP 6.6.1, as the difference of total energies with and without a core hole, corrected on a surface for the hole's periodic images. Each functional takes the same structure, which r²SCAN+rVV10 in our DFT code relaxed, mostly from a learned potential's proposal. Each element's binding energies are tied to one measured line, so the functionals' agreement on their size shows little, and it's their changes between members that test them. The runs have a frozen core, and on our test molecules r²SCAN's 2p shifts of Al, Si, P and S were on average 6 to 7% larger than all-electron PySCF's, by up to 0.6 eV, and some metals' were off by as large a share or more. A small shift whose initial- and final-state parts nearly cancel can be off by a larger one. A member with unlike atoms of an element gives the sort that its note names. Unless the quantity names an element, that atom can be of another element from one member to the next, as the one that binds comes first. Outside metals each face has its own zero, its vacuum level, so a change of binding energy between faces includes that of their potentials, and spectra wouldn't show it as it stands. Members can differ in their site and coverage, and their own records have the known errors."], "members": [{"member": "hydroxylated MgO(111), with 13.1 bridging OH per nm²", "note": "2p3/2 of Cl in ZrCl4, bonded to Zr; its sort is unchecked against measurements", "r²SCAN": 200.65, "HSE06": 200.6, "PBEsol": 200.76}, {"member": "hydroxylated α-Al₂O₃(0001), with 15.3 bridging OH per nm²", "note": "2p3/2 of Cl in ZrCl4, bonded to Zr; its sort is unchecked against measurements", "r²SCAN": 202.09, "HSE06": 202.07, "PBEsol": 202.16}, {"member": "α-cristobalite SiO₂(101) with 4.9 single silanols per nm²", "note": "2p3/2 of Cl in ZrCl4, bonded to Zr; its own record has a doubt; its sort is unchecked against measurements", "r²SCAN": 204.05, "HSE06": 204.06, "PBEsol": 204.07}, {"member": "hydroxylated anatase TiO₂(001), with 4.7 terminal OH per nm²", "note": "2p3/2 of Cl in ZrCl4, bonded to Zr, and to Ti of the surface; its sort is unchecked against measurements", "r²SCAN": 204.05, "HSE06": 204.15, "PBEsol": 204.03}, {"member": "hydroxylated monoclinic HfO₂(-111), with 2.3 terminal OH and 2.3 bridging OH per nm²", "note": "2p3/2 of Cl in ZrCl4, bonded to Zr, and to 2 Hf of the surface; its sort is unchecked against measurements", "r²SCAN": 203.54, "HSE06": 203.55, "PBEsol": 203.57}], "agreement": {"margin": 0.1, "all methods": {"on_each_member's_sign": {"agree": 5, "disagree": 0}, "on_each_pair's_order": {"agree": 9, "disagree": 0, "too_close_to_tell": 1}}, "HSE06 against r²SCAN": {"on_each_member's_sign": {"agree": 5, "disagree": 0}, "on_each_pair's_order": {"agree": 9, "disagree": 0, "too_close_to_tell": 1}, "mean_difference": 0.01, "mean_absolute_difference_as_percent_of_the_mean_size": 0.0, "mean_absolute_difference_in_changes_between_members_as_percent_of_their_mean_size": 3.8}, "PBEsol against r²SCAN": {"on_each_member's_sign": {"agree": 5, "disagree": 0}, "on_each_pair's_order": {"agree": 9, "disagree": 0, "too_close_to_tell": 1}, "mean_difference": 0.042, "mean_absolute_difference_as_percent_of_the_mean_size": 0.0, "mean_absolute_difference_in_changes_between_members_as_percent_of_their_mean_size": 3.5}}}, {"quantity": "shift from free ZrCl4's Cl bonded to Zr, in eV", "methods_and_checks": ["Plane-wave PAW DFT in VASP 6.6.1, as the difference of total energies with and without a core hole, corrected on a surface for the hole's periodic images. Each functional takes the same structure, which r²SCAN+rVV10 in our DFT code relaxed, mostly from a learned potential's proposal. Each element's binding energies are tied to one measured line, so the functionals' agreement on their size shows little, and it's their changes between members that test them. The runs have a frozen core, and on our test molecules r²SCAN's 2p shifts of Al, Si, P and S were on average 6 to 7% larger than all-electron PySCF's, by up to 0.6 eV, and some metals' were off by as large a share or more. A small shift whose initial- and final-state parts nearly cancel can be off by a larger one. A member with unlike atoms of an element gives the sort that its note names. Unless the quantity names an element, that atom can be of another element from one member to the next, as the one that binds comes first. Outside metals each face has its own zero, its vacuum level, so a change of binding energy between faces includes that of their potentials, and spectra wouldn't show it as it stands. Members can differ in their site and coverage, and their own records have the known errors."], "members": [{"member": "hydroxylated MgO(111), with 13.1 bridging OH per nm²", "note": "2p3/2 of Cl in ZrCl4, bonded to Zr; counted from free ZrCl4's Cl bonded to Zr; its sort is unchecked against measurements", "r²SCAN": -5.35, "HSE06": -5.43, "PBEsol": -5.24}, {"member": "hydroxylated α-Al₂O₃(0001), with 15.3 bridging OH per nm²", "note": "2p3/2 of Cl in ZrCl4, bonded to Zr; counted from free ZrCl4's Cl bonded to Zr; its sort is unchecked against measurements", "r²SCAN": -3.91, "HSE06": -3.96, "PBEsol": -3.84}, {"member": "α-cristobalite SiO₂(101) with 4.9 single silanols per nm²", "note": "2p3/2 of Cl in ZrCl4, bonded to Zr; counted from free ZrCl4's Cl bonded to Zr; its own record has a doubt; its sort is unchecked against measurements", "r²SCAN": -1.95, "HSE06": -1.96, "PBEsol": -1.94}, {"member": "hydroxylated anatase TiO₂(001), with 4.7 terminal OH per nm²", "note": "2p3/2 of Cl in ZrCl4, bonded to Zr, and to Ti of the surface; counted from free ZrCl4's Cl bonded to Zr; its sort is unchecked against measurements", "r²SCAN": -1.95, "HSE06": -1.88, "PBEsol": -1.98}, {"member": "hydroxylated monoclinic HfO₂(-111), with 2.3 terminal OH and 2.3 bridging OH per nm²", "note": "2p3/2 of Cl in ZrCl4, bonded to Zr, and to 2 Hf of the surface; counted from free ZrCl4's Cl bonded to Zr; its sort is unchecked against measurements", "r²SCAN": -2.46, "HSE06": -2.48, "PBEsol": -2.44}], "agreement": {"margin": 0.1, "all methods": {"on_each_member's_sign": {"agree": 5, "disagree": 0}, "on_each_pair's_order": {"agree": 9, "disagree": 0, "too_close_to_tell": 1}}, "HSE06 against r²SCAN": {"on_each_member's_sign": {"agree": 5, "disagree": 0}, "on_each_pair's_order": {"agree": 9, "disagree": 0, "too_close_to_tell": 1}, "mean_difference": -0.018, "mean_absolute_difference_as_percent_of_the_mean_size": 1.5, "mean_absolute_difference_in_changes_between_members_as_percent_of_their_mean_size": 3.9}, "PBEsol against r²SCAN": {"on_each_member's_sign": {"agree": 5, "disagree": 0}, "on_each_pair's_order": {"agree": 9, "disagree": 0, "too_close_to_tell": 1}, "mean_difference": 0.036, "mean_absolute_difference_as_percent_of_the_mean_size": 1.5, "mean_absolute_difference_in_changes_between_members_as_percent_of_their_mean_size": 3.9}}}, {"quantity": "shift from the substrate's own line, of a surface atom that the species has changed, in eV", "methods_and_checks": ["Plane-wave PAW DFT in VASP 6.6.1, as the difference of total energies with and without a core hole, corrected on a surface for the hole's periodic images. Each functional takes the same structure, which r²SCAN+rVV10 in our DFT code relaxed, mostly from a learned potential's proposal. Each element's binding energies are tied to one measured line, so the functionals' agreement on their size shows little, and it's their changes between members that test them. The runs have a frozen core, and on our test molecules r²SCAN's 2p shifts of Al, Si, P and S were on average 6 to 7% larger than all-electron PySCF's, by up to 0.6 eV, and some metals' were off by as large a share or more. A small shift whose initial- and final-state parts nearly cancel can be off by a larger one. A member with unlike atoms of an element gives the sort that its note names. Unless the quantity names an element, that atom can be of another element from one member to the next, as the one that binds comes first. Outside metals each face has its own zero, its vacuum level, so a change of binding energy between faces includes that of their potentials, and spectra wouldn't show it as it stands. Members can differ in their site and coverage, and their own records have the known errors."], "members": [{"member": "hydroxylated MgO(111), with 13.1 bridging OH per nm²", "note": "1s of surface O bonded to H and 3 Mg, and to Zr of the species; its sort is unchecked against measurements", "r²SCAN": 2.1, "HSE06": 2.15, "PBEsol": 1.95}, {"member": "hydroxylated α-Al₂O₃(0001), with 15.3 bridging OH per nm²", "note": "1s of surface O bonded to H and 2 Al, and to Zr of the species; its sort is unchecked against measurements", "r²SCAN": 1.84, "HSE06": 1.88, "PBEsol": 1.71}, {"member": "α-cristobalite SiO₂(101) with 4.9 single silanols per nm²", "note": "1s of surface O bonded to H and Si, and to Zr of the species; the mean of 1 at 0.94 and 1 at 1.23 in r²SCAN; its own record has a doubt; its sort is unchecked against measurements", "r²SCAN": 1.08, "HSE06": 1.11, "PBEsol": 0.98}, {"member": "hydroxylated anatase TiO₂(001), with 4.7 terminal OH per nm²", "note": "2p3/2 of surface Ti bonded to 5 O, and to Cl of the species; its own record has a doubt; its sort is unchecked against measurements. Its energy was slow to settle, probably as electrons drifted into a level that the hole pulls down, so every functional's value may include some or all of that transfer.", "HSE06": -0.16, "PBEsol": -0.16}, {"member": "hydroxylated monoclinic HfO₂(-111), with 2.3 terminal OH and 2.3 bridging OH per nm²", "note": "4f7/2 of surface Hf bonded to 6 O, and to Cl of the species; its sort is unchecked against measurements", "r²SCAN": 0.19, "HSE06": 0.21, "PBEsol": 0.18}]}]}